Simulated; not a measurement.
{"property": "formation energy and charge levels of a defect in a 2D semiconductor or insulator", "host": "monolayer PdS₂ (pentagonal)", "formula": "PdS2", "defect": "Pd on a site of S", "symbol": "Pd_S", "series": ["Atoms on a site of S, in monolayer PdS₂, with what is put in changing", "Monolayers with Pd on the site of an anion, with the host changing"], "method": "Plane-wave PAW DFT in our DFT code, on a free-standing monolayer that repeats only in its plane, with no symmetry and no vibrations. r²SCAN+rVV10 made 80 rough relaxations in a cell of 48 sites at one k-point, from different sites, remade bonds, random moves and net spins, and from the lowest neutral shapes among 120 relaxations in the learned potential PET-MAD and in another. r²SCAN+rVV10 relaxed the lowest few at each charge in the main cell of 72 sites at Γ, and HSE06, which has no dispersion here, relaxed the lowest few of those, and each charge's shape at the next. r²SCAN+rVV10 also tried HSE06's lowest. rev-vdW-DF2 relaxed only r²SCAN+rVV10's lowest, or failing that HSE06's. Each of these three functionals has its own lattice, which is held. Forces were brought under 0.025 eV/Å. The charges from −2 to +2 were tried. The screened hybrid is a single point on HSE06's structure. It is r²SCAN with a share of exact exchange that follows the sheet's calculated screening, from 7% at short range to 100% at long range. Spin–orbit coupling is only in the values that name it, which are single points with any moment along the normal. Each listed charge's lowest state in the main cell was tested by our DFT code's search for lower electronic states. A charged cell is corrected to a lone defect by our own form of the dielectric-slab correction (after Komsa and others, Phys. Rev. X 4, 031044), with r²SCAN+rVV10's static polarisabilities and the far atoms' potentials. The large cell has 180 sites.", "lab_check_and_known_error": "This kind missed its lab check for levels, sites and ionisation energies, and passed it for the type of doping. The levels were measured by tunnelling in Mo and W dichalcogenides on substrates, while these sheets are free, and are themselves uncertain by 0.1 to 0.35 eV. With spin–orbit shifts added, HSE06's one-electron levels missed 21 measured depths by 0.30 eV on average (14% of the gap, against a mark of 10%), mostly by being shallower, and ordered 87% of clearly different pairs rightly. Its charge transition levels missed 12 by 0.29 eV (15%), the screened hybrid's by 0.27 (14%), and both ordered only 55% rightly. HSE06 had the measured type of doping in 24 of 26 cases, and the site, shape or spin in 10 of 14, some of them measured on thicker crystals, and two hosts' ionisation energies missed by 3% on average. Before doubtful measurements were set aside those were 25 of 29, 10 of 15 and, for three hosts, 6%. No formation energy was checked against a measurement. In r²SCAN+rVV10, and mostly in Mo and W dichalcogenides, a cell about twice as large moved formation energies and levels by 0.02 eV on average (under 1% of the mean energy or gap), though a shallow carrier's can move by 0.2. In that functional VASP repeated 49 formation energies to 0.02 eV on average (0.7% of their mean size), and 99 levels to under 0.01 eV (0.3% of the gap). In 59 cases from across this kind, a search with three times the starts found an HSE06 state that was over 0.1 eV lower (4% of a typical gap) at 10 of 195 charges, by up to 0.85 eV, though at none in a Mo or W dichalcogenide.", "definitions": "A defect counts as named while its guests stay near their sites and no other atom leaves its own by most of a bond. Other defects of the same atoms, such as swaps, weren't searched in full. Charge transition levels are thermodynamic, between the lowest shapes and spins found at each charge, and include the weakly screened energy of charging a sheet in vacuum. Of the band gaps, only the screened hybrid's and G₀W₀'s have that energy too, so a level just beyond another method's edge (a negative depth) can be inside a free sheet's gap. The screened hybrid's depths can be a few tenths of an eV too large, as its gap is mostly wider than G₀W₀'s and lacks spin–orbit coupling. A substrate or a dielectric would narrow the gap, and make donors and acceptors shallower. A carrier spreads over the cell if its mean weight on the outer half of the atoms is over 60% of that on all. A charge that is only such a carrier isn't counted, and a method that doesn't hold a charge has no value for its levels. A defect that is positive at mid-gap acts as a donor, and one that is negative as an acceptor, while a neutral one may still be a deep trap. There two charges are given where a level lies within 0.1 eV, and a neutral defect's spread carrier counts as given up. The screening length is 2π times the in-plane polarisability. One-electron levels are Kohn–Sham eigenvalues above that method's valence band, aligned by the far atoms with no charge correction. They're among the ten bands on either side of the last filled one, less those that spread over the cell. Without spin or spin–orbit coupling each holds two electrons. HSE06's solid reservoirs have r²SCAN+rVV10's cells, which are scaled to its own minimum unless they hold layers, chains or molecules. In a limit that is rich in one of the host's elements, the monolayer sets the other's, and no further compound is considered. A method in which the monolayer is unstable against its elements has no such limits. Heights count from the bent sheet, and nearest atoms are in Å from the defect's middle, with z along the normal. Moments are Hirshfeld's. A small v is a vacancy.", "notes": ["HSE06 suits metals poorly, so its formation energies that rest on metallic Pd are less sure, though the levels don't rest on that. In HSE06, r²SCAN+rVV10 and rev-vdW-DF2 that metal has a cohesion of about 3.0, 4.4 and 4.0 eV an atom.", "At the charge +2, r²SCAN+rVV10 didn't hold a further hole at the defect.", "At the charge +1, r²SCAN+rVV10 didn't hold a further hole at the defect.", "In r²SCAN+rVV10 the level to the charge -2 lies well inside the conduction band, and isn't listed."], "host_values": {"lattice_constants_Å": {"HSE06": [5.427, 5.524], "r²SCAN+rVV10": [5.407, 5.526], "rev-vdW-DF2": [5.435, 5.551]}, "bonds_in_HSE06_Å": {"S–S": [2.08], "Pd–S": [2.31, 2.32]}, "band_gap_eV": {"HSE06": 2.19, "screened hybrid": 2.76, "r²SCAN+rVV10": 1.44, "rev-vdW-DF2": 1.3, "r²SCAN+rVV10 with spin–orbit coupling": 1.41, "G₀W₀ from r²SCAN, on HSE06's structure": 2.49}, "valence_band_from_the_vacuum_eV": {"HSE06": -6.2, "screened hybrid": -6.53, "r²SCAN+rVV10": -5.75, "rev-vdW-DF2": -5.78, "r²SCAN+rVV10 with spin–orbit coupling": -5.75}, "static_screening_length_in_r²SCAN+rVV10_Å": 24.8, "formation_energy_eV_per_formula_unit": {"HSE06": -1.29, "r²SCAN+rVV10": -0.65, "rev-vdW-DF2": -0.58}}, "formation_energy_when_neutral_eV": {"from fcc Pd and α-S": {"HSE06": 1.83, "r²SCAN+rVV10": 2.14, "rev-vdW-DF2": 2.0, "r²SCAN+rVV10 in the large cell": 2.15}, "S-rich": {"HSE06": 3.12, "r²SCAN+rVV10": 2.79, "rev-vdW-DF2": 2.58}, "Pd-rich": {"HSE06": 1.19, "r²SCAN+rVV10": 1.82, "rev-vdW-DF2": 1.71}}, "charge_with_the_Fermi_level_at_mid_gap": {"HSE06": "0", "screened hybrid": "0", "r²SCAN+rVV10": "0", "rev-vdW-DF2": "0"}, "charges_stable_within_the_gap": {"HSE06": [0], "screened hybrid": [0, -1]}, "charge_transition_levels": [{"transition": "(0/-1)", "from_the_vacuum_eV": {"HSE06": -3.99, "screened hybrid": -4.07, "r²SCAN+rVV10": -4.05, "rev-vdW-DF2": -4.21, "r²SCAN+rVV10 with spin–orbit coupling": -4.05, "r²SCAN+rVV10 in the large cell": -4.06}, "above_the_valence_band_eV": {"HSE06": 2.21, "screened hybrid": 2.46, "r²SCAN+rVV10": 1.7, "rev-vdW-DF2": 1.57, "r²SCAN+rVV10 with spin–orbit coupling": 1.69, "r²SCAN+rVV10 in the large cell": 1.69}, "below_the_conduction_band_eV": {"HSE06": -0.02, "screened hybrid": 0.3, "r²SCAN+rVV10": -0.26, "rev-vdW-DF2": -0.27, "r²SCAN+rVV10 with spin–orbit coupling": -0.28, "r²SCAN+rVV10 in the large cell": -0.26}}], "agreement_of_the_methods": "HSE06, r²SCAN+rVV10 and rev-vdW-DF2 agree on the sign of the formation energy from the elements, and span 0.31 eV, or 14% of the largest. HSE06, screened hybrid, r²SCAN+rVV10 and rev-vdW-DF2 agree on its charge at mid-gap. From the vacuum, the 4 functionals' (0/-1) levels span 0.22 eV, or 10% of HSE06's gap.", "states": [{"charge": 0, "method": "HSE06", "net_spin_μB": 0, "structure": "One Pd lies 0.46 Å outwards and 0.12 Å sideways from a site of S, with 1 S at 2.19 Å and 2 Pd at 2.57 and 2.60 Å.", "Bader_charges_e": ["Pd +0.10"], "one_electron_levels_in_the_gap_eV": {"HSE06": ["1.96: empty, 56% on Pd, 44% on S", "1.99: empty, 57% on Pd, 43% on S"], "r²SCAN+rVV10 with spin–orbit coupling": ["1.21 (×2): empty", "1.27 (×2): empty"]}, "nearest_atoms": ["Pd 0.00 0.00 1.09", "S -0.94 1.09 -0.56", "Pd 2.26 0.57 -0.04", "Pd -0.49 -2.23 -0.08", "S 1.63 -2.75 0.65", "S 1.72 2.69 0.65", "Pd -3.13 0.52 0.07", "S 2.80 -1.60 -0.63", "S -2.62 -1.59 -0.69", "Pd -0.44 3.29 0.06"], "next_states_found": [{"higher_by_eV": {"HSE06": 0.25}, "net_spin_μB": 0, "structure": "One S lies 1.60 Å inwards and 0.07 Å sideways from a site of S, with 3 Pd at 2.21, 2.32 and 2.34 Å. One Pd lies 0.68 Å outwards and 0.62 Å sideways from a site of S, with 2 S at 2.21 and 2.52 Å and 2 Pd at 2.51 and 2.56 Å. Those two sites are 2.09 Å apart. The sheet bends by 0.5 Å across the cell."}]}, {"charge": -1, "method": "HSE06", "net_spin_μB": 1, "structure": "One Pd lies 0.37 Å outwards and 0.11 Å sideways from a site of S, with 1 S at 2.21 Å and 2 Pd at 2.55 and 2.62 Å. The sheet bends by 0.2 Å across the cell.", "largest_moments_μB": ["Pd 0.33", "Pd 0.26", "S 0.08", "S 0.08", "Pd 0.05"], "Bader_charges_e": ["Pd +0.07"], "one_electron_levels_in_the_gap_eV": {"HSE06": ["0.18: up, filled, 63% on S, 37% on Pd", "1.50: up, filled, 55% on Pd, 45% on S", "0.02: down, filled, 64% on S, 36% on Pd", "0.10: down, filled, 58% on S, 42% on Pd", "0.23: down, filled, 61% on S, 39% on Pd"], "r²SCAN+rVV10 with spin–orbit coupling": ["0.12 (×2): filled", "1.20: filled"]}, "charge_correction_eV": 0.69, "nearest_atoms": ["Pd 0.00 0.00 0.94", "S -1.12 1.05 -0.65", "Pd -0.56 -2.26 -0.10", "Pd 2.30 0.53 -0.20", "S 1.63 2.61 0.54", "S 1.58 -2.80 0.58", "S 2.74 -1.66 -0.72", "S -2.69 -1.62 -0.70", "Pd -3.25 0.49 0.05", "Pd -0.53 3.23 -0.05"], "next_states_found": [{"higher_by_eV": {"HSE06": 0.12}, "net_spin_μB": 1, "structure": "One S lies 1.60 Å inwards and 0.08 Å sideways from a site of S, with 3 Pd at 2.23, 2.31 and 2.34 Å. One Pd lies 0.53 Å outwards and 0.66 Å sideways from a site of S, with 2 S at 2.23 and 2.43 Å and 2 Pd at 2.55 and 2.57 Å. Those two sites are 2.09 Å apart. The sheet bends by 0.6 Å across the cell."}]}], "lowest_neutral_shapes_of_the_search": [{"method": "r²SCAN+rVV10, roughly, in the small cell", "above_the_lowest_eV": 0.0, "net_spin_μB": 0, "structure": "One Pd lies 0.34 Å outwards and 0.14 Å sideways from a site of S, with 1 S at 2.19 Å and 3 Pd at 2.55, 2.58 and 3.27 Å."}, {"method": "r²SCAN+rVV10, roughly, in the small cell", "above_the_lowest_eV": 0.18, "net_spin_μB": 0, "structure": "One S lies 0.39 Å beyond the sheet's outer plane of atoms, in line with a site of S on the sheet's far side along the normal, with 3 Pd at 2.21, 2.32 and 2.34 Å. One Pd lies 0.63 Å outwards and 0.64 Å sideways from a site of S, with 2 S at 2.21 and 2.50 Å and 2 Pd at 2.50 and 2.55 Å. A site of S is empty, and around it Pd–Pd is 3.89 Å, against 3.87 Å in the perfect sheet. Those two sites are 2.10 Å apart. The sheet bends by 0.5 Å across the cell."}], "run_times": ["r²SCAN+rVV10 single point in our DFT code (48 atoms): 17 s on 4 vCPUs (AMD EPYC).", "r²SCAN+rVV10 rough relaxations of the search, up to eight in turn, in our DFT code, 17 runs (48 atoms): 92 to 2,120 s each on 4 vCPUs (AMD EPYC, Intel Xeon).", "relaxations with a learned potential, and not DFT (48 atoms): 4 s on one shared H100.", "relaxations with the learned potential PET-MAD, and not DFT (48 atoms): 85 s on 16 vCPUs (AMD EPYC).", "r²SCAN+rVV10 single point in our DFT code, 4 runs (72 atoms): 18 to 43 s each on 16 vCPUs (AMD EPYC, Intel Xeon).", "r²SCAN+rVV10 relaxation in our DFT code, 10 runs (72 atoms): 49 to 236 s each on 16 vCPUs (AMD EPYC, Intel Xeon).", "HSE06 single point in our DFT code (72 atoms): 10 s on one H200.", "HSE06 relaxation in our DFT code, 5 runs (72 atoms): 9 to 25 s each on one H200.", "HSE06 search for a lower electronic state in our DFT code, 2 runs (72 atoms): 25 to 31 s each on one H200.", "r²SCAN+rVV10 search for a lower electronic state in our DFT code, 3 runs (72 atoms): 86 to 164 s each on 16 vCPUs (AMD EPYC, Intel Xeon).", "screened hybrid single point in our DFT code (72 atoms): 20 s on one H100.", "screened hybrid single point with a search for a lower electronic state in our DFT code, 2 runs (72 atoms): 29 to 55 s each on one H200.", "rev-vdW-DF2 single point in our DFT code (72 atoms): 16 s on 16 vCPUs (AMD EPYC).", "rev-vdW-DF2 relaxation with a search for a lower electronic state in our DFT code, 2 runs (72 atoms): 66 to 74 s each on 16 vCPUs (AMD EPYC, Intel Xeon).", "r²SCAN+rVV10 spin–orbit single point in our DFT code (72 atoms): 13 s on one H100.", "r²SCAN+rVV10 spin–orbit single point with a search for a lower electronic state in our DFT code, 2 runs (72 atoms): 12 to 17 s each on one H200.", "r²SCAN+rVV10 single point in our DFT code (180 atoms): 10 s on one H200.", "r²SCAN+rVV10 relaxation in our DFT code, 2 runs (180 atoms): 11 to 35 s each on one H200."]}